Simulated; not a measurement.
{"formula": "Ba3CaSe4", "space_group": "P4/mmm", "property": "effective masses", "method": {"name": "r²SCAN+rVV10 without spin–orbit coupling or phonons, as the bare bands' conductivity masses, averaged over each edge's carriers at 300 K", "program": "The DFT code and BoltzTraP2 26.3.1", "known_error": "In our tests against HSE06 with spin–orbit coupling, r²SCAN's mean masses were 8% off for the electrons of 12 semiconductors and 13% off for the holes of nine, which were mostly too light."}, "notes": ["A carrier's mass is the harmonic mean over directions.", "The distance to the next band is the least at one k-point, among the states within 0.1 eV of the edge.", "Spin–orbit coupling splits a degenerate valence top, and can make the holes' density-of-states mass lighter.", "The remaining notes are on the crystal's structure and ground state.", "The gap in r²SCAN+rVV10 is typically 20 to 30% too narrow, by our tests."], "values": {"electron_mass_mₑ": 0.45, "electron_masses_by_direction_mₑ": {"in the ab plane": 0.33, "along c": 1.5}, "electron_density_of_states_mass_mₑ": 0.68, "effective_density_of_conduction_states_at_300_K_per_cm3": 1.4e+19, "conduction_bottom_at": "Γ", "distance_to_the_next_conduction_band_eV": 0.0, "hole_mass_mₑ": 0.83, "hole_masses_by_direction_mₑ": {"in the ab plane": 0.82, "along c": 0.85}, "hole_density_of_states_mass_mₑ": 2.3, "effective_density_of_valence_states_at_300_K_per_cm3": 9e+19, "valence_top_at": "Γ", "distance_to_the_next_valence_band_eV": 0.0}, "structure": {"cell": {"a": 4.586, "c": 12.873}, "sites": [["Ba", "1a", 0, 0, 0], ["Ba", "2h", 0.5, 0.5, 0.2564], ["Ca", "1b", 0, 0, 0.5], ["Se", "1c", 0.5, 0.5, 0], ["Se", "1d", 0.5, 0.5, 0.5], ["Se", "2g", 0, 0, 0.2635]], "relaxed_in": "r²SCAN+rVV10", "starting_structure": "a calculated one from the Open Quantum Materials Database"}, "ground_state": {"method": "r²SCAN+rVV10", "program": "dft", "energy_above_hull_meV_per_atom": 61, "magnetic_order": "none"}, "notes_on_the_results": {"notes": ["Three bands meet at the valence top, to within 5 meV.", "The remaining notes are on the crystal's structure and ground state.", "The crystal's relaxation began in space group Pmm2 with 8 atoms in the primitive cell, and ended within 0.03 Å of the higher symmetry of space group P4/mmm."]}, "run_times": {"this_property": ["r²SCAN+rVV10 single point with band energies, 2 runs (8 atoms, 32 k-points): 11 s (bands at 1 k-point) and 23 s (bands at 30 k-points) on 4 vCPUs (Intel Xeon).", "r²SCAN+rVV10 single point with band energies, 5 runs (8 atoms, 32 k-points): from 4 s (bands at 139 k-points) to 49 s (bands at 320 k-points) on 16 vCPUs, summing to 97 s.", "BoltzTraP2, band interpolation and Boltzmann transport (8 atoms, 9 bands, 641 irreducible k-points): 13 s on 4 vCPUs (Intel Xeon).", "Together these used 29 vCPU-minutes."]}}